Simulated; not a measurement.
{"series": "Atoms on a site of Sn, in monolayer SnS", "what_changes": "what is put in", "about": "These values are gathered from the members' own records, and the series may have further members that aren't given here. A pair of members is compared in the methods that have both. The methods disagree on it if two put it in opposite orders, each by more than any stated margin, and it's otherwise too close to tell if one is within that margin. Signs are counted likewise. A percentage is null where the mean size is within the margin. Agreement between methods doesn't show that they're right.", "quantities": [{"quantity": "the neutral defect's formation energy, with every element from its own phase, in eV", "methods_and_checks": ["Plane-wave DFT, of single defects or pairs in free-standing monolayers, in cells of 72 to 252 sites at Γ, with no spin–orbit coupling. Each charge's lowest shape and spin was searched for, and charged cells are corrected to a lone defect. HSE06, r²SCAN+rVV10 and rev-vdW-DF2 are relaxed on their own lattices. The screened hybrid, whose exact exchange follows the sheet's screening, is a single point on HSE06's structure. X_Y is X on a site of Y, v a vacancy, ad an adatom and i an interstitial. The levels missed their lab check, by about 15% of the gap against 12 that were measured on substrates, and ordered those no better than chance. HSE06's type of doping was right in 24 of 26 cases. No formation energy was checked against a measurement."], "members": [{"member": "v_Sn", "HSE06": 1.38, "r²SCAN+rVV10": 1.56, "rev-vdW-DF2": 1.78}, {"member": "Na_Sn", "note": "In rev-vdW-DF2 a carrier spreads over the cell, unlike in HSE06.", "HSE06": -0.56, "r²SCAN+rVV10": -0.8, "rev-vdW-DF2": -0.65}, {"member": "Mg_Sn", "HSE06": -1.6, "r²SCAN+rVV10": -1.69, "rev-vdW-DF2": -1.52}, {"member": "Al_Sn", "HSE06": -0.48, "r²SCAN+rVV10": -0.36, "rev-vdW-DF2": -0.21}, {"member": "Si_Sn", "note": "At the charge 0 the same atoms were 0.2 eV lower as another defect, in HSE06, which isn't counted.", "HSE06": 0.79, "r²SCAN+rVV10": 0.88, "rev-vdW-DF2": 0.85}, {"member": "P_Sn", "HSE06": 1.71, "r²SCAN+rVV10": 1.78, "rev-vdW-DF2": 1.78}, {"member": "S_Sn", "note": "At the charge 0 the same atoms were 0.4 eV lower as another defect, in HSE06, which isn't counted.", "HSE06": 1.68, "r²SCAN+rVV10": 1.85, "rev-vdW-DF2": 1.96}, {"member": "Cu_Sn", "HSE06": 0.94, "r²SCAN+rVV10": 1.07, "rev-vdW-DF2": 1.19}, {"member": "Zn_Sn", "HSE06": -0.37, "r²SCAN+rVV10": -0.19, "rev-vdW-DF2": 0.04}, {"member": "Ga_Sn", "HSE06": 0.47, "r²SCAN+rVV10": 0.53, "rev-vdW-DF2": 0.64}, {"member": "Ge_Sn", "HSE06": 0.41, "r²SCAN+rVV10": 0.49, "rev-vdW-DF2": 0.4}, {"member": "As_Sn", "HSE06": 1.56, "r²SCAN+rVV10": 1.66, "rev-vdW-DF2": 1.67}, {"member": "Ag_Sn", "note": "In rev-vdW-DF2 a carrier spreads over the cell, unlike in HSE06.", "HSE06": 1.33, "r²SCAN+rVV10": 1.49, "rev-vdW-DF2": 1.53}, {"member": "Cd_Sn", "HSE06": -0.01, "r²SCAN+rVV10": 0.02, "rev-vdW-DF2": 0.23}, {"member": "In_Sn", "HSE06": 0.46, "r²SCAN+rVV10": 0.39, "rev-vdW-DF2": 0.59}, {"member": "Sb_Sn", "HSE06": 1.42, "r²SCAN+rVV10": 1.48, "rev-vdW-DF2": 1.42}, {"member": "Re_Sn", "note": "Its reservoir is a metal that HSE06 suits poorly. The defect bends or strains the whole cell, so its energies depend on the cell's size, and a substrate would change them.", "HSE06": 2.74, "r²SCAN+rVV10": 3.12, "rev-vdW-DF2": 3.37}, {"member": "Pb_Sn", "HSE06": -0.24, "r²SCAN+rVV10": -0.25, "rev-vdW-DF2": -0.06}, {"member": "Bi_Sn", "HSE06": 1.31, "r²SCAN+rVV10": 1.23, "rev-vdW-DF2": 1.2}], "agreement": {"margin": 0.1, "all methods": {"on_each_member's_sign": {"agree": 16, "disagree": 0, "too_close_to_tell": 3}, "on_each_pair's_order": {"agree": 157, "disagree": 1, "too_close_to_tell": 13}}, "r²SCAN+rVV10 against HSE06": {"on_each_member's_sign": {"agree": 18, "disagree": 0, "too_close_to_tell": 1}, "on_each_pair's_order": {"agree": 159, "disagree": 0, "too_close_to_tell": 12}, "mean_difference": 0.0695, "mean_absolute_difference_as_percent_of_the_mean_size": 11.8, "mean_absolute_difference_in_changes_between_members_as_percent_of_their_mean_size": 12.2}, "rev-vdW-DF2 against HSE06": {"on_each_member's_sign": {"agree": 16, "disagree": 0, "too_close_to_tell": 3}, "on_each_pair's_order": {"agree": 157, "disagree": 1, "too_close_to_tell": 13}, "mean_difference": 0.172, "mean_absolute_difference_as_percent_of_the_mean_size": 19.0, "mean_absolute_difference_in_changes_between_members_as_percent_of_their_mean_size": 17.2}}}, {"quantity": "the (+1/0) level, in eV above the middle of each method's own gap", "methods_and_checks": ["Plane-wave DFT, of single defects or pairs in free-standing monolayers, in cells of 72 to 252 sites at Γ, with no spin–orbit coupling. Each charge's lowest shape and spin was searched for, and charged cells are corrected to a lone defect. HSE06, r²SCAN+rVV10 and rev-vdW-DF2 are relaxed on their own lattices. The screened hybrid, whose exact exchange follows the sheet's screening, is a single point on HSE06's structure. X_Y is X on a site of Y, v a vacancy, ad an adatom and i an interstitial. The levels missed their lab check, by about 15% of the gap against 12 that were measured on substrates, and ordered those no better than chance. HSE06's type of doping was right in 24 of 26 cases. No formation energy was checked against a measurement."], "members": [{"member": "v_Sn", "note": "HSE06's gap is 2.23 eV. In HSE06 the charge +1 is never the lowest (negative U).", "HSE06": -0.99, "screened hybrid": -1.01, "r²SCAN+rVV10": -1.05}, {"member": "Na_Sn", "note": "HSE06's gap is 2.23 eV. In rev-vdW-DF2 a carrier spreads over the cell, unlike in HSE06. In HSE06 the charge 0 is never the lowest (negative U).", "HSE06": -0.29, "screened hybrid": -0.4, "r²SCAN+rVV10": -0.58, "rev-vdW-DF2": -0.7}, {"member": "Mg_Sn", "note": "HSE06's gap is 2.23 eV. In HSE06 and the screened hybrid the perfect sheet's own level for trapped holes is deeper than this one or within 0.2 eV of it, so in this step the defect holds them little better, if at all. At the charge +1 the carrier is lower when spread over the cell in r²SCAN+rVV10, where a higher state that holds it is counted. In HSE06 the charge +1 is never the lowest (negative U).", "HSE06": -1.13, "screened hybrid": -1.18, "r²SCAN+rVV10": -1.17}, {"member": "Al_Sn", "note": "HSE06's gap is 2.23 eV.", "HSE06": 0.35, "screened hybrid": 0.27, "r²SCAN+rVV10": 0.25, "rev-vdW-DF2": 0.41}, {"member": "Si_Sn", "note": "HSE06's gap is 2.23 eV. At the charge 0 the same atoms were 0.2 eV lower as another defect, in HSE06, which isn't counted.", "HSE06": -0.46, "screened hybrid": -0.44, "r²SCAN+rVV10": -0.53, "rev-vdW-DF2": -0.58}, {"member": "P_Sn", "note": "HSE06's gap is 2.23 eV. In HSE06 the charge 0 is never the lowest (negative U).", "HSE06": 0.42, "screened hybrid": 0.32, "r²SCAN+rVV10": 0.25, "rev-vdW-DF2": 0.32}, {"member": "S_Sn", "note": "HSE06's gap is 2.23 eV. At the charge 0 the same atoms were 0.4 eV lower as another defect, in HSE06, which isn't counted. In HSE06 the charge +1 is never the lowest (negative U).", "HSE06": -0.96, "screened hybrid": -0.93, "r²SCAN+rVV10": -0.97, "rev-vdW-DF2": -0.65}, {"member": "Cu_Sn", "note": "HSE06's gap is 2.23 eV.", "HSE06": -0.6, "screened hybrid": -0.84, "r²SCAN+rVV10": -0.96, "rev-vdW-DF2": -0.84}, {"member": "Zn_Sn", "note": "HSE06's gap is 2.23 eV. The defect overlaps its images, so this value depends on the cell's size. In r²SCAN+rVV10 it moves by -0.15 eV from Γ to the zone's boundary. In HSE06 and the screened hybrid the perfect sheet's own level for trapped holes is deeper than this one or within 0.2 eV of it, so in this step the defect holds them little better, if at all. At the charge +1, r²SCAN+rVV10 has another shape or spin than HSE06, and rev-vdW-DF2 starts from that. At the charge +1 the carrier is lower when spread over the cell in r²SCAN+rVV10, where a higher state that holds it is counted. In HSE06 the charge +1 is never the lowest (negative U).", "HSE06": -1.2, "screened hybrid": -1.26, "r²SCAN+rVV10": -1.22}, {"member": "Ga_Sn", "note": "HSE06's gap is 2.23 eV. In HSE06 the charge 0 is never the lowest (negative U).", "HSE06": 0.23, "screened hybrid": 0.08, "r²SCAN+rVV10": 0.03, "rev-vdW-DF2": 0.11}, {"member": "Ge_Sn", "note": "HSE06's gap is 2.23 eV. In HSE06 and the screened hybrid the perfect sheet's own level for trapped holes is deeper than this one or within 0.2 eV of it, so in this step the defect holds them little better, if at all. In HSE06 the charge +1 is never the lowest (negative U).", "HSE06": -1.2, "screened hybrid": -1.24}, {"member": "As_Sn", "note": "HSE06's gap is 2.23 eV. In HSE06 the charge 0 is never the lowest (negative U).", "HSE06": 0.35, "screened hybrid": 0.25, "r²SCAN+rVV10": 0.21, "rev-vdW-DF2": 0.31}, {"member": "Ag_Sn", "note": "HSE06's gap is 2.23 eV. In rev-vdW-DF2 a carrier spreads over the cell, unlike in HSE06. At the charge +1, r²SCAN+rVV10 has another shape or spin than HSE06, and rev-vdW-DF2 starts from that. In HSE06 the charge 0 is never the lowest (negative U).", "HSE06": -0.4, "screened hybrid": -0.54, "r²SCAN+rVV10": -0.64, "rev-vdW-DF2": -0.7}, {"member": "Cd_Sn", "note": "HSE06's gap is 2.23 eV. In HSE06 and the screened hybrid the perfect sheet's own level for trapped holes is deeper than this one or within 0.2 eV of it, so in this step the defect holds them little better, if at all. In HSE06 the charge +1 is never the lowest (negative U).", "HSE06": -1.14, "screened hybrid": -1.21}, {"member": "In_Sn", "note": "HSE06's gap is 2.23 eV. In HSE06 the charge 0 is never the lowest (negative U).", "HSE06": -0.03, "screened hybrid": -0.16, "r²SCAN+rVV10": -0.22, "rev-vdW-DF2": -0.13}, {"member": "Sb_Sn", "note": "HSE06's gap is 2.23 eV. In HSE06 the charge 0 is never the lowest (negative U).", "HSE06": 0.53, "screened hybrid": 0.45, "r²SCAN+rVV10": 0.39, "rev-vdW-DF2": 0.41}, {"member": "Re_Sn", "note": "HSE06's gap is 2.23 eV. In the screened hybrid the charge +1 is never the lowest (negative U).", "HSE06": -0.18, "screened hybrid": -0.38, "r²SCAN+rVV10": -0.27, "rev-vdW-DF2": -0.03}, {"member": "Pb_Sn", "note": "HSE06's gap is 2.23 eV. The defect overlaps its images, so this value depends on the cell's size. In HSE06 and the screened hybrid the perfect sheet's own level for trapped holes is deeper than this one or within 0.2 eV of it, so in this step the defect holds them little better, if at all. In HSE06 the charge +1 is never the lowest (negative U).", "HSE06": -1.29, "screened hybrid": -1.35}, {"member": "Bi_Sn", "note": "HSE06's gap is 2.23 eV. In HSE06 the charge 0 is never the lowest (negative U).", "HSE06": 0.48, "screened hybrid": 0.39, "r²SCAN+rVV10": 0.28, "rev-vdW-DF2": 0.31}], "agreement": {"margin": 0.1, "all methods": {"on_each_member's_sign": {"agree": 16, "disagree": 0, "too_close_to_tell": 3}, "on_each_pair's_order": {"agree": 141, "disagree": 2, "too_close_to_tell": 28}}, "screened hybrid against HSE06": {"on_each_member's_sign": {"agree": 17, "disagree": 0, "too_close_to_tell": 2}, "on_each_pair's_order": {"agree": 152, "disagree": 0, "too_close_to_tell": 19}, "mean_difference": -0.0879, "mean_absolute_difference_as_percent_of_the_mean_size": 14.5, "mean_absolute_difference_in_changes_between_members_as_percent_of_their_mean_size": 9.8}, "r²SCAN+rVV10 against HSE06": {"on_each_member's_sign": {"agree": 14, "disagree": 0, "too_close_to_tell": 2}, "on_each_pair's_order": {"agree": 105, "disagree": 0, "too_close_to_tell": 15}, "mean_difference": -0.145, "mean_absolute_difference_as_percent_of_the_mean_size": 27.0, "mean_absolute_difference_in_changes_between_members_as_percent_of_their_mean_size": 16.2}, "rev-vdW-DF2 against HSE06": {"on_each_member's_sign": {"agree": 11, "disagree": 0, "too_close_to_tell": 2}, "on_each_pair's_order": {"agree": 60, "disagree": 2, "too_close_to_tell": 16}, "mean_difference": -0.0923, "mean_absolute_difference_as_percent_of_the_mean_size": 42.4, "mean_absolute_difference_in_changes_between_members_as_percent_of_their_mean_size": 37.7}}}, {"quantity": "the (0/-1) level, in eV above the middle of each method's own gap", "methods_and_checks": ["Plane-wave DFT, of single defects or pairs in free-standing monolayers, in cells of 72 to 252 sites at Γ, with no spin–orbit coupling. Each charge's lowest shape and spin was searched for, and charged cells are corrected to a lone defect. HSE06, r²SCAN+rVV10 and rev-vdW-DF2 are relaxed on their own lattices. The screened hybrid, whose exact exchange follows the sheet's screening, is a single point on HSE06's structure. X_Y is X on a site of Y, v a vacancy, ad an adatom and i an interstitial. The levels missed their lab check, by about 15% of the gap against 12 that were measured on substrates, and ordered those no better than chance. HSE06's type of doping was right in 24 of 26 cases. No formation energy was checked against a measurement."], "members": [{"member": "v_Sn", "note": "HSE06's gap is 2.23 eV. In HSE06 the charge -1 is never the lowest (negative U).", "HSE06": 0.25, "screened hybrid": 0.14, "r²SCAN+rVV10": -0.1, "rev-vdW-DF2": -0.28}, {"member": "Na_Sn", "note": "HSE06's gap is 2.23 eV. In rev-vdW-DF2 a carrier spreads over the cell, unlike in HSE06. In HSE06 the charge 0 is never the lowest (negative U).", "HSE06": -0.6, "screened hybrid": -0.64, "r²SCAN+rVV10": -0.62, "rev-vdW-DF2": -0.47}, {"member": "Mg_Sn", "note": "HSE06's gap is 2.23 eV. In HSE06 the charge -1 is never the lowest (negative U).", "HSE06": 1.06, "screened hybrid": 1.05, "r²SCAN+rVV10": 1.0}, {"member": "Al_Sn", "note": "HSE06's gap is 2.23 eV.", "HSE06": 0.58, "screened hybrid": 0.57, "r²SCAN+rVV10": 0.52, "rev-vdW-DF2": 0.5}, {"member": "Si_Sn", "note": "HSE06's gap is 2.23 eV. In HSE06 and the screened hybrid the perfect sheet's own level for trapped electrons is deeper than this one or within 0.2 eV of it, so in this step the defect holds them little better, if at all. At the charge 0 the same atoms were 0.2 eV lower as another defect, in HSE06, which isn't counted. In HSE06 the charge -1 is never the lowest (negative U).", "HSE06": 1.26, "screened hybrid": 1.27, "r²SCAN+rVV10": 1.22}, {"member": "P_Sn", "note": "HSE06's gap is 2.23 eV. In HSE06 the charge 0 is never the lowest (negative U).", "HSE06": 0.05, "screened hybrid": 0.03, "r²SCAN+rVV10": 0.05, "rev-vdW-DF2": 0.15}, {"member": "S_Sn", "note": "HSE06's gap is 2.23 eV. At the charge 0 the same atoms were 0.4 eV lower as another defect, in HSE06, which isn't counted. In HSE06 the charge -1 is never the lowest (negative U).", "HSE06": 0.05, "screened hybrid": -0.08, "r²SCAN+rVV10": -0.19, "rev-vdW-DF2": -0.2}, {"member": "Cu_Sn", "note": "HSE06's gap is 2.23 eV.", "HSE06": -0.52, "screened hybrid": -0.46, "r²SCAN+rVV10": -0.41, "rev-vdW-DF2": -0.35}, {"member": "Zn_Sn", "note": "HSE06's gap is 2.23 eV. In HSE06 and the screened hybrid the perfect sheet's own level for trapped electrons is deeper than this one or within 0.2 eV of it, so in this step the defect holds them little better, if at all. In HSE06 the charge -1 is never the lowest (negative U).", "HSE06": 1.13, "screened hybrid": 1.09, "r²SCAN+rVV10": 0.99, "rev-vdW-DF2": 1.02}, {"member": "Ga_Sn", "note": "HSE06's gap is 2.23 eV. In HSE06 the charge 0 is never the lowest (negative U).", "HSE06": 0.14, "screened hybrid": 0.17, "r²SCAN+rVV10": 0.08, "rev-vdW-DF2": -0.13}, {"member": "Ge_Sn", "note": "No such level was found in or near the gap."}, {"member": "As_Sn", "note": "HSE06's gap is 2.23 eV. In HSE06 the charge 0 is never the lowest (negative U).", "HSE06": 0.18, "screened hybrid": 0.2, "r²SCAN+rVV10": 0.12, "rev-vdW-DF2": 0.21}, {"member": "Ag_Sn", "note": "HSE06's gap is 2.23 eV. In rev-vdW-DF2 a carrier spreads over the cell, unlike in HSE06. In HSE06 the charge 0 is never the lowest (negative U).", "HSE06": -0.6, "screened hybrid": -0.64, "r²SCAN+rVV10": -0.58, "rev-vdW-DF2": -0.46}, {"member": "Cd_Sn", "note": "HSE06's gap is 2.23 eV. In HSE06 and the screened hybrid the perfect sheet's own level for trapped electrons is deeper than this one or within 0.2 eV of it, so in this step the defect holds them little better, if at all. In the screened hybrid the charge -1 is never the lowest (negative U).", "HSE06": 1.11, "screened hybrid": 1.1, "r²SCAN+rVV10": 1.03}, {"member": "In_Sn", "note": "HSE06's gap is 2.23 eV. In HSE06 the charge 0 is never the lowest (negative U).", "HSE06": -0.07, "screened hybrid": -0.06, "r²SCAN+rVV10": -0.12, "rev-vdW-DF2": -0.22}, {"member": "Sb_Sn", "note": "HSE06's gap is 2.23 eV. In HSE06 the charge 0 is never the lowest (negative U).", "HSE06": 0.3, "screened hybrid": 0.33, "r²SCAN+rVV10": 0.27, "rev-vdW-DF2": 0.43}, {"member": "Re_Sn", "note": "HSE06's gap is 2.23 eV.", "HSE06": 0.76, "screened hybrid": 0.76, "r²SCAN+rVV10": 0.62, "rev-vdW-DF2": 0.5}, {"member": "Pb_Sn", "note": "No such level was found in or near the gap."}, {"member": "Bi_Sn", "note": "HSE06's gap is 2.23 eV. In HSE06 the charge 0 is never the lowest (negative U).", "HSE06": 0.28, "screened hybrid": 0.29, "r²SCAN+rVV10": 0.4, "rev-vdW-DF2": 0.55}], "agreement": {"margin": 0.1, "all methods": {"on_each_member's_sign": {"agree": 12, "disagree": 2, "too_close_to_tell": 3}, "on_each_pair's_order": {"agree": 107, "disagree": 3, "too_close_to_tell": 26}}, "screened hybrid against HSE06": {"on_each_member's_sign": {"agree": 14, "disagree": 0, "too_close_to_tell": 3}, "on_each_pair's_order": {"agree": 118, "disagree": 0, "too_close_to_tell": 18}, "mean_difference": -0.0141, "mean_absolute_difference_as_percent_of_the_mean_size": 6.5, "mean_absolute_difference_in_changes_between_members_as_percent_of_their_mean_size": 7.5}, "r²SCAN+rVV10 against HSE06": {"on_each_member's_sign": {"agree": 12, "disagree": 0, "too_close_to_tell": 5}, "on_each_pair's_order": {"agree": 114, "disagree": 2, "too_close_to_tell": 20}, "mean_difference": -0.0635, "mean_absolute_difference_as_percent_of_the_mean_size": 17.7, "mean_absolute_difference_in_changes_between_members_as_percent_of_their_mean_size": 17.5}, "rev-vdW-DF2 against HSE06": {"on_each_member's_sign": {"agree": 9, "disagree": 2, "too_close_to_tell": 3}, "on_each_pair's_order": {"agree": 66, "disagree": 2, "too_close_to_tell": 23}, "mean_difference": -0.0486, "mean_absolute_difference_as_percent_of_the_mean_size": 47.5, "mean_absolute_difference_in_changes_between_members_as_percent_of_their_mean_size": 45.7}}}]}